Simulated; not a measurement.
{"formula": "LaCr2Al20", "space_group": "Fd-3m", "property": "relaxed structure and formation energy", "method": {"name": "r²SCAN", "program": "dft", "known_error": "On magnetic metals in our tests, it missed measured formation enthalpies by 0.08 eV per atom and volumes by 2% on average. Its competing phases and elements may have used one too. Put on one zero, their energies agreed within 0.13 meV per atom in nine of ten, but about one magnetic run in fifty ended in another state."}, "notes": ["A learned potential took the relaxation's first steps, and DFT finished it. No distortion of lower symmetry was looked for, except any that an order of spins or orbitals brings, so the crystal may be unstable against one.", "The hull is built from a list of measured and predicted phases of these elements, in the same method. Most of those were relaxed by a learned potential and then loosely by DFT, which in a few left the potential's cell as it was.", "In our tests the cohesive energies of 22 transition metals missed by 0.4 eV per atom on average, and a compound carries its elements' errors in proportion.", "The states at the Fermi level are averaged over about 0.1 eV.", "A label such as Al1 counts that element's sites, in the structure's order.", "Our list of phases has no other structure of this formula, so none was compared.", "r²SCAN puts the magnetic metals Cr, Fe and Co too low in energy beside many of their compounds, so one that has been made can seem unstable, most of all where that element is among its competing phases. In our tests, the formation energies of CoSb, Co₂P, Zr₂Co, HfCo₂, FeGe, FeSi and Cr₃Si lay about 0.1 to 0.2 eV per atom above measured ones, but those of Pt's alloys with Cr or Fe (CrPt₃, FePt, FePt₃ and Fe₃Pt) lay about as far below.", "r²SCAN can give a metal moments that are too large, or that the real one lacks, and can choose the wrong order."], "values": {"formation_energy_eV_per_atom": -0.149, "energy_above_hull_meV_per_atom": 4, "cohesive_energy_eV_per_atom": 3.75, "band_gap_eV": 0.0, "states_at_fermi_level_per_eV_per_atom": 0.44, "unenhanced_sommerfeld_coefficient_mJ_per_K2_per_mol_of_atoms": 1.03, "density_g_per_cm3": 3.45, "volume_Å3_per_atom": 16.38, "magnetic_order": "ferromagnetic", "kind_of_order_is_decided_in_this_method": true, "net_moment_μB_per_formula_unit": 3.18, "dimensions_of_bonding": 3, "is_polar": false, "nearest_neighbours_Å": {"Cr–Al": 2.56, "Al–Al": 2.71, "La–Al": 3.13}, "neighbours": {"La": "16 Al (4 at 3.13 and 12 at 3.23 Å)", "Cr": "12 Al (6 at 2.56 and 6 at 2.76 Å) [icosahedron]", "Al1": "12 Al at 3.11 Å and 2 La at 3.13 Å", "Al2": "2 Cr at 2.56 Å and 10 Al (2 at 2.71, 4 at 2.77 and 4 at 2.81 Å)", "Al3": "10 Al at 2.71 to 3.11 Å, 1 Cr at 2.76 Å and 1 La at 3.23 Å"}, "lowest_mixture_of_other_formulas": [{"formula": "Al", "share_of_atoms": 0.449}, {"formula": "CrAl3", "space_group": "I4/mmm", "share_of_atoms": 0.348, "formation_energy_eV_per_atom": -0.201, "structure_is_from": "the Materials Project"}, {"formula": "La3Al11", "space_group": "Immm", "share_of_atoms": 0.203, "formation_energy_eV_per_atom": -0.414, "structure_is_from": "the Materials Project"}], "energy_above_that_mixture_meV_per_atom": 4}, "measured": ["Measured at 298 K: a = 14.550 Å (Kangas et al., Journal of Solid State Chemistry, 2012; COD 1562871). The relaxed volume is 2.2% smaller. In the measured cell, the relaxed fractional coordinates put every atom within 0.02 Å of its measured place.", "Measured: volume 16.74 Å³/atom (298 K, diffraction).", "Measured: volume 16.75 Å³/atom (293 K, diffraction)."], "structure": {"origin_choice": 2, "cell": {"a": 14.443}, "sites": [["La", "8a", 0.125, 0.125, 0.125], ["Cr", "16d", 0.5, 0.5, 0.5], ["Al", "16c", 0, 0, 0], ["Al", "48f", 0.4894, 0.125, 0.125], ["Al", "96g", 0.0579, 0.0579, 0.3277]], "relaxed_in": "r²SCAN", "before_relaxation": {"source": "a measured one from the Crystallography Open Database", "space_group": "Fd-3m", "origin_choice": 2, "cell": {"a": 14.55}, "sites": [["La", "8a", 0.125, 0.125, 0.125], ["Cr", "16d", 0.5, 0.5, 0.5], ["Al", "16c", 0, 0, 0], ["Al", "48f", 0.4883, 0.125, 0.125], ["Al", "96g", 0.0582, 0.0582, 0.327]]}}, "notes_on_the_results": {"notes": ["The formation energy is relative to double hcp La, antiferromagnetic bcc Cr and fcc Al.", "The relaxed crystal is itself among the listed phases, one from the Materials Project, and the Materials Project or the COD lists a sample in its space group."]}, "run_times": {"relaxation_and_ground_state": ["The learned potential PET-OMat, first guess at the structure, which DFT may not use (46 atoms): 15 s on 4 vCPUs (AMD EPYC).", "r²SCAN single point (46 atoms, 16 k-points, spin-polarised): 26 s on 4 vCPUs (AMD EPYC).", "r²SCAN single point, 11 runs: from 7 s (46 atoms, 4×4×4 k-mesh, light settings) to 98 s (92 atoms, 64 k-points, spin-polarised) on 16 vCPUs (AMD EPYC), summing to 6.0 min.", "r²SCAN relaxation, 2 runs (spin-polarised, 4 steps): 18 s (46 atoms, 4×4×4 k-mesh) and 79 s (92 atoms, 36 k-points) on 16 vCPUs (AMD EPYC).", "r²SCAN single point with band energies (46 atoms, 5×5×5 k-mesh, bands at 32 k-points, spin-polarised): 33 s on 16 vCPUs (AMD EPYC).", "Together these used 2.2 vCPU-hours."]}}